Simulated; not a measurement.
{"formula": "CaYGaO4", "space_group": "Pnma", "property": "Bader charges", "method": {"name": "r²SCAN, with Bader's analysis of the density", "program": "our DFT code", "known_error": "In our tests on over 100 crystals, our DFT code's and VASP's mean charges of an element differed by 0.01 e in the median, and by about 0.3 e at most, in perchlorates, where our DFT code's match a calculation with all the electrons."}, "notes": ["A Bader charge is not an oxidation state: in a salt it's usually smaller, and in an alloy it also counts how the atoms share the space.", "Our own script averages the atoms' charges, and gives any maximum of the density on a bond between two like atoms of a non-metal or metalloid to those atoms.", "The remaining notes are on the crystal's structure and ground state.", "The gap in r²SCAN is typically 20 to 30% too narrow, by our tests."], "structure": {"cell": {"a": 11.355, "b": 6.56, "c": 5.284}, "sites": [["Ca", "4a", 0, 0, 0], ["Y", "4c", 0.2221, 0.25, 0.497], ["Ga", "4c", 0.4032, 0.25, 0.941], ["O", "4c", 0.0525, 0.25, 0.7068], ["O", "4c", 0.3994, 0.25, 0.2826], ["O", "8d", 0.1699, 0.5323, 0.2713]], "relaxed_in": "r²SCAN", "starting_structure": "a calculated one from the Materials Cloud three-dimensional crystals database, as copied in the data set Massive Atomic Diversity"}, "values": {"mean_charges_e": {"Ca": 1.58, "Y": 2.27, "Ga": 1.86, "O": -1.43}, "mean_basin_volumes_Å3": {"Ca": 11.7, "Y": 13.0, "Ga": 9.2, "O": 16.1}}, "ground_state": {"method": "r²SCAN", "program": "our DFT code", "energy_above_hull_meV_per_atom": 0, "magnetic_order": "none"}, "run_times": {"this_property": ["Our DFT code, r²SCAN single point with Bader charges (28 atoms, 108 k-points): 14 s on 16 vCPUs (AMD EPYC)."]}}